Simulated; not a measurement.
{"formula": "TiV3Mo3", "space_group": "P-1", "property": "orbital make-up of the electronic states", "method": {"name": "r²SCAN, with Löwdin's projections of the states", "program": "our DFT code", "known_error": "In our tests on 61 crystals, our DFT code and VASP agreed within 0.05 eV on a centre and 1 point on a share nine times in ten, but another choice of orbitals often changes a share by 10 to 60% of itself, and typically moves a centre by 0.1 eV, or by 0.3 for an early metal's d and 0.7 for a metal's p."}, "notes": ["Our DFT code projects the states on free atoms' orbitals, made orthogonal by Löwdin's method, and our own script averages over energy, so counts and shares are approximate.", "A shell's centre is the mean energy of the middle 80% of its filled states, over all its element's atoms, and its marks are the means around their 10% and 90% points. Its count includes its share of the bonds, so a formally empty shell has one too.", "Energies are from the Fermi level, and states are counted down to −17 eV. A shell may have gaps between its marks, so its centre is a mean and needn't be a level. Weight in a distant band can pull a mark far out, and the centre too.", "Densities of states are of both spins, and are converged to about 5%, except beside narrow peaks and in dips. Those at the Fermi level are averaged over about 0.1 eV, so beside a steep edge they take in its tail.", "The rest of the states lies in shells that aren't named, such as most elements' outer s, or in no orbital, as between the atoms. Most metals' empty p shells aren't projected on, so their neighbours' counts and shares take in part of that weight.", "The remaining notes are on the crystal's structure and ground state.", "r²SCAN can give a metal moments that are too large, or that the real one lacks, and can choose the wrong order."], "values": {"filled_shells": {"Ti 3d": {"electrons_per_atom": 2.9, "centre_eV": -1.59, "lower_mark_eV": -3.4, "upper_mark_eV": -0.3}, "V 3d": {"electrons_per_atom": 3.9, "centre_eV": -1.48, "lower_mark_eV": -3.2, "upper_mark_eV": -0.3}, "Mo 4d": {"electrons_per_atom": 5.4, "centre_eV": -2.23, "lower_mark_eV": -3.8, "upper_mark_eV": -0.7}}, "states_at_the_fermi_level_per_eV_per_atom": 0.99, "mean_states_per_eV_per_atom_in_ranges_from_the_fermi_level": {"−1.5 to 0 eV": 1.35, "−0.3 to 0 eV": 1.08, "0 to 0.3 eV": 0.88, "0 to 1.5 eV": 0.69}, "shares_at_the_fermi_level_percent": {"V 3d": 51, "Mo 4d": 22, "Ti 3d": 13, "the rest": 14}, "states_at_the_fermi_level_per_eV_per_atom_of_its_element": {"Ti 3d": 0.87, "V 3d": 1.17, "Mo 4d": 0.52}}, "structure": {"cell": {"a": 5.313, "b": 6.725, "c": 6.778, "alpha": 118.28, "beta": 97.88, "gamma": 97.42}, "sites": [["Ti", "2i", 0.1811, 0.1439, 0.4331], ["V", "2i", 0.0333, 0.4377, 0.2845], ["V", "2i", 0.1078, 0.3, 0.8704], ["V", "2i", 0.3927, 0.7158, 0.1476], ["Mo", "2i", 0.2446, -0.0005, 0.9951], ["Mo", "2i", 0.3181, 0.8547, 0.5725], ["Mo", "2i", 0.4667, 0.5755, 0.7195]], "relaxed_in": "r²SCAN", "starting_structure": "a calculated one from the Alexandria database"}, "ground_state": {"method": "r²SCAN", "program": "our DFT code", "energy_above_hull_meV_per_atom": 40, "magnetic_order": "antiferromagnetic"}, "notes_on_the_results": {"notes": ["Within 1.5 eV of the Fermi level the density of states, per eV and atom and averaged over about 0.1 eV, is highest (1.56) at −0.80 eV. Within 1.5 eV of the Fermi level it is lowest (0.50) at +0.65 eV."]}, "run_times": {"this_property": ["Our DFT code, r²SCAN single point with density of states (28 atoms, 120 k-points, 880-point k-mesh for the density of states, spin-polarised): 8.9 min on 16 vCPUs (Intel Xeon)."]}}